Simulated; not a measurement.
{"formula": "MnWO4", "space_group": "P2/c", "property": "relaxed structure and ground state", "method": {"name": "optB88-vdW", "program": "VASP 6.6.1", "in_general": "The crystal is relaxed with density functional theory in VASP, a plane-wave PAW code, using optB88-vdW, a nonlocal van der Waals functional, with spin. DFT starts from a learned potential's guess (PET-MAD or PET-OMat) where that lies near the starting structure, and from the starting structure too where the guess goes far. A few collinear magnetic orders are tried wherever a moment survives, and the relaxation keeps the starting symmetry unless such an order lowers it. All this is at 0 K, for perfectly ordered crystals, without zero-point energy, spin–orbit coupling or a Hubbard U. VASP gives the energies, forces and stresses, and our own optimiser moves the atoms and the cell, with the stress corrected for the finite cutoff.", "caveats": ["This functional's exchange is a GGA's, which makes a magnetic insulator's gap far too narrow, or closes it. In our test rev-vdW-DF2 gave NiCl₂ 1.0 eV, where HSE06 gave 4.2."]}, "notes": ["This functional's exchange is a GGA's, which makes a magnetic insulator's gap far too narrow, or closes it. In our test rev-vdW-DF2 gave NiCl₂ 1.0 eV, where HSE06 gave 4.2."], "values": {"volume_Å3_per_atom": 11.43, "density_g_per_cm3": 7.33, "formation_energy_eV_per_atom": -2.223, "band_gap_eV": 1.22, "least_direct_gap_eV": 1.33, "magnetic_order": "antiferromagnetic", "net_spin_moment_μB_per_formula_unit": 0.0, "largest_atomic_spin_moment_μB": 3.91}, "structure": {"cell": {"a": 4.751, "b": 5.76, "c": 5.011, "beta": 91.01}, "sites": [["Mn", "2e", 0, 0.1767, 0.25], ["W", "2f", 0.5, 0.6784, 0.25], ["O", "4g", 0.2431, 0.1243, 0.5996], ["O", "4g", 0.2837, 0.3937, 0.0618]], "relaxed_in": "optB88-vdW", "starting_structure": "a measured one from the Crystallography Open Database", "before_relaxation": {"space_group": "P2/c", "cell": {"a": 4.828, "b": 5.761, "c": 4.997, "beta": 91.14}, "sites": [["Mn", "2e", 0, 0.1849, 0.25], ["W", "2f", 0.5, 0.68, 0.25], ["O", "4g", 0.25, 0.125, 0.608], ["O", "4g", 0.289, 0.398, 0.059]]}}, "measured": ["Measured at an unlisted temperature: a = 4.828 Å, b = 5.761 Å, c = 4.997 Å and β = 91.14° (Zeitschrift für Kristallographie 207, 193, 1993; COD 9013908). The relaxed volume is 1.3% smaller. In the measured cell, the relaxed fractional coordinates put every atom within 0.06 Å of its measured place."], "notes_on_the_results": {"notes": ["Relaxed MnWO₄: space group P2/c, 12 atoms in the primitive cell, 11.43 Å³ per atom, 7.33 g/cm³", "Neighbours: Mn has 6 O (2 at 2.08, 2 at 2.10 and 2 at 2.22 Å) [MnO₆ octahedron, angles 77 to 106°]. W has 6 O (2 at 1.82, 2 at 1.93 and 2 at 2.14 Å) [WO₆ octahedron, uneven bonds, angles 75 to 103°]. O1 has 1 W at 1.82 Å and 2 Mn at 2.10 and 2.22 Å. O2 has 2 W at 1.93 and 2.14 Å and 1 Mn at 2.08 Å. The shortest Mn–Mn distance is 3.23 Å, W–W 3.24 Å and Mn–W 3.52 Å.", "Formation energy: −2.223 eV per atom, from antiferromagnetic γ-Mn (space group I4/mmm, not its usual form), bcc W (space group Im-3m) and O₂ molecules.", "Magnetism: antiferromagnetic, with no net moment. Spins are parallel out to 4.49 Å, and opposed in all of the Mn–Mn pairs at 4.75 Å and in none at 5.01 Å. The spins form alternating (100) layers, 4.8 Å apart. The moments within atomic spheres, whose radii are about 0.4 of each atom's shortest bond and so grow with it, are Mn ±3.91 μB.", "This is the lowest state found from 14 collinear starts. On the structure relaxed from parallel spins, rougher runs with fewer k-points give the states these energies in meV per Mn, by the share of Mn–Mn pairs that are opposed: this order (none at 3.24 Å and all at 4.77 Å), −45; half at 3.24 Å and none at 4.77 Å, −40; all at 3.24 Å and all at 4.77 Å, −40; all at 3.24 Å and none at 4.77 Å, −39; parallel, 0. With each relaxed and with the full k-points, this state lies 46 meV per Mn below parallel spins. The list leaves out further states, from −39 up.", "Band gap (optB88-vdW): 1.22 eV, indirect. The least direct gap is 1.33 eV. That is in the zone of the magnetic cell, which is twice as large as the crystal's primitive cell and folds its bands."]}, "run_times": {"this_calculation": ["VASP, optB88-vdW single point, 10 runs (12 atoms, spin-polarised): from 87 s (72 k-points, light settings) to 14 min (192 k-points) on 16 vCPUs (AMD EPYC), summing to 38 min.", "VASP, optB88-vdW single point, 13 runs (spin-polarised): from 2.7 min (24 atoms, 36 k-points, light settings) to 67 min (48 atoms, 18 k-points, light settings) on 32 vCPUs, summing to 4.5 h.", "The learned potential PET-OMat, finite-difference Hessian to precondition DFT's relaxation, 3 runs: from 8 s (12 atoms) to 11 s (24 atoms) on 4 vCPUs (AMD EPYC), summing to 27 s.", "VASP, optB88-vdW relaxation, 2 runs (12 atoms, spin-polarised): 5.0 min (72 k-points, 3 steps) and 8.3 min (36 k-points, 5 steps) on 16 vCPUs.", "VASP, optB88-vdW relaxation (24 atoms, 18 k-points, spin-polarised, 4 steps): 7.8 min on 32 vCPUs (AMD EPYC).", "VASP, optB88-vdW single point with band energies (24 atoms, 72 k-points, bands at 174 k-points, spin-polarised): 25 min on 32 vCPUs (AMD EPYC).", "Together these used 177 vCPU-hours."]}}